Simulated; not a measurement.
{"formula": "Ag2Pt2O7", "space_group": "Fd-3m", "property": "plasma frequency and Fermi velocity", "method": {"name": "r²SCAN", "program": "The DFT code and BoltzTraP2 26.3.1", "known_error": "In our tests on 28 metals, its plasma frequencies missed the measured ones by 13% in the median and were mostly too high, most of all in the magnets Fe and FeSn, at 1.7 and 2.6 times the measured."}, "notes": ["BoltzTraP2 interpolated the bands from 511 irreducible k-points. The sums over the Fermi surface are at 300 K, without spin–orbit coupling. The plasma frequency is Drude's, unscreened. All electrons are taken to have one mean free path λ, which isn't calculated. Correlations that make electrons heavier are left out.", "These are the figures of the magnetic order that is given, and can change much with that order.", "The remaining notes are on the crystal's structure and ground state.", "Without a U, r²SCAN can turn an insulating oxide or halide with moments into a metal.", "r²SCAN can give a metal moments that are too large, or that the real one lacks, and can choose the wrong order."], "values": {"plasma_frequency_eV": 1.56, "rms_fermi_velocity_1e5_m_per_s": 2.08, "resistivity_times_mean_free_path_1e-16_ohm_m2": 46.0, "spin_polarisation_of_current_percent": -65}, "structure": {"origin_choice": 2, "cell": {"a": 10.053}, "sites": [["Ag", "16c", 0, 0, 0], ["Pt", "16d", 0.5, 0.5, 0.5], ["O", "8a", 0.125, 0.125, 0.125], ["O", "48f", 0.4179, 0.125, 0.125]], "relaxed_in": "r²SCAN", "starting_structure": "a calculated one from the Alexandria database"}, "ground_state": {"method": "r²SCAN", "program": "dft", "energy_above_hull_meV_per_atom": 12, "magnetic_order": "ferromagnetic"}, "notes_on_the_results": {"notes": ["The mean plasma frequency is 0.65 eV for the majority spin and 1.42 eV for the minority spin, which add in squares. In these sums the two spins have 0.03 and 0.22 states per eV and atom, with root-mean-square velocities of 2.47 and 2.02 × 10⁵ m/s. With one relaxation time, the current's spin polarisation is 65%, in favour of the minority spin."]}, "run_times": {"this_property": ["r²SCAN single point with band energies, 10 runs (22 atoms, 7×7×7 k-mesh, spin-polarised): from 13 s (bands at 20 k-points) to 60 s (bands at 320 k-points) on 16 vCPUs (AMD EPYC), summing to 6.5 min.", "BoltzTraP2, band interpolation and Boltzmann transport, 5 runs (22 atoms): from 5 s (14 bands, 20 irreducible k-points) to 14 s (19 bands, 511 irreducible k-points) on 4 vCPUs (AMD EPYC), summing to 39 s.", "Together these used 1.8 vCPU-hours."]}}